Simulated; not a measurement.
{"formula": "Sr2Al3O6F", "space_group": "P-1", "property": "band gap under pressure", "method": {"name": "r²SCAN, from cells of slightly less and more volume with the shape and atoms relaxed, at 0 K", "program": "dft", "known_error": "In our tests of r²SCAN on nine mostly stiff crystals without moments, the gap's dE/d ln V was on average 1.0 eV from the measured one and its dE/dP 7 meV per GPa, though a soft crystal's error per GPa can be many times that."}, "notes": ["The remaining notes are on the crystal's structure and ground state.", "The gap in r²SCAN is typically 20 to 30% too narrow, by our tests."], "values": {"gap_slope_with_pressure_meV_per_GPa": 62.4, "gap_slope_with_log_volume_eV": -5.38, "least_direct_gap_slope_with_log_volume_eV": -5.73, "hydrostatic_bulk_modulus_GPa": 86.2}, "structure": {"cell": {"a": 7.205, "b": 10.507, "c": 10.562, "alpha": 114.32, "beta": 103.05, "gamma": 103.58}, "sites": [["Sr", "2i", 0.1696, 0.4073, 0.3682], ["Sr", "2i", 0.1896, 0.3431, 0.9646], ["Sr", "2i", 0.224, 0.9907, 0.9998], ["Sr", "2i", 0.2409, 0.0371, 0.4076], ["Al", "2i", 0.0219, 0.7584, 0.458], ["Al", "2i", 0.2584, 0.6991, 0.2379], ["Al", "2i", 0.3386, 0.7237, 0.6839], ["Al", "2i", 0.3419, 0.682, 0.9566], ["Al", "2i", 0.3903, 0.0404, 0.7287], ["Al", "2i", 0.4353, 0.4567, 0.7021], ["O", "2i", 0.0566, 0.7388, 0.2935], ["O", "2i", 0.1223, 0.6521, 0.5232], ["O", "2i", 0.1402, 0.9498, 0.5952], ["O", "2i", 0.1779, 0.6504, 0.0485], ["O", "2i", 0.2352, 0.2926, 0.5547], ["O", "2i", 0.2411, 0.7368, 0.8272], ["O", "2i", 0.3205, 0.5555, 0.2573], ["O", "2i", 0.3998, 0.5223, 0.8726], ["O", "2i", 0.4205, 0.1661, 0.9127], ["O", "2i", 0.4531, 0.5899, 0.6402], ["O", "2i", 0.4661, 0.8707, 0.3451], ["O", "2i", 0.4982, 0.9075, 0.7408], ["F", "2i", 0.0324, 0.9514, 0.1548], ["F", "2i", 0.1335, 0.2119, 0.1264]], "relaxed_in": "r²SCAN", "starting_structure": "a guess, made by putting other elements into another crystal's structure, and relaxing or resizing it with learned potentials"}, "ground_state": {"method": "r²SCAN", "program": "dft", "energy_above_hull_meV_per_atom": 0, "band_gap_eV": 5.15, "magnetic_order": "none"}, "notes_on_the_results": {"notes": ["With 2% less and more volume (steps of 0.02 in ln V), and the shape and atoms relaxed, the pressure changes by +1.81 and −1.64 GPa, which is a bulk modulus of 86.2 GPa. Each 1% of volume changes a by 0.40%, b by 0.33% and c by 0.30%, and the angles too.", "The r²SCAN gap changes by +106 meV when squeezed and by −109 meV when stretched, so dE/d ln V is −5.38 eV and dE/dP is 62.4 meV per GPa.", "The least direct gap changes by +114 meV when squeezed and by −115 meV when stretched, so its dE/d ln V is −5.73 eV and its dE/dP is 66.5 meV per GPa."]}, "run_times": {"this_property": ["r²SCAN relaxation in a fixed cell, 9 runs (48 atoms, 80 k-points): from 70 s (1 step) to 2.8 min (5 steps) on 16 vCPUs, summing to 19 min.", "r²SCAN single point with band energies, 3 runs (48 atoms, 16 k-points, bands at 66 k-points): 25 to 63 s each on 16 vCPUs, summing to 2.5 min.", "Together these used 5.7 vCPU-hours."]}}